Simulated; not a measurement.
{"formula": "Ba3MnTi2O8", "space_group": "P-3m1", "property": "lattice thermal conductivity", "of": {"temperature_K": 300}, "method": {"name": "harmonic phonons by finite displacements in r²SCAN+U", "program": "Our DFT code for the forces and phonopy 4.13 for the interpolation, with our own scripts for the force constants and sums", "known_error": "In our tests of r²SCAN, 11 of 136 crystals with a measured structure had an imaginary mode, and in 7 crystals whose lowest mode was at 20i to 73i cm⁻¹, VASP's lay within 9 cm⁻¹ of it."}, "notes": ["The remaining notes are on the crystal's structure and ground state.", "In our tests on oxides of divalent Mn or Ni, the gap in r²SCAN with a U was mostly too narrow, by up to 1.8 eV.", "r²SCAN+U can choose the wrong magnetic order, or give one to a crystal that really has none."], "caution": "Some of these results are doubtful; see the notes after them.", "structure": {"cell": {"a": 5.853, "c": 7.489}, "sites": [["Ba", "1a", 0, 0, 0], ["Ba", "2d", "1/3", "2/3", 0.3501], ["Mn", "1b", 0, 0, 0.5], ["Ti", "2d", "1/3", "2/3", 0.784], ["O", "2d", "1/3", "2/3", 0.0214], ["O", "6i", 0.1683, 0.8317, 0.6849]], "relaxed_in": "r²SCAN+U (U = 1.7 eV on Mn and 1.4 eV on Ti)", "starting_structure": "a calculated one from the Alexandria database"}, "values": {"conductivity_W_per_m_K": null}, "ground_state": {"method": "r²SCAN+U", "program": "our DFT code", "energy_above_hull_meV_per_atom": 25, "magnetic_order": "ferromagnetic", "kind_of_order_is_decided_in_this_method": false}, "notes_on_the_results": {"notes": ["No conductivity was calculated, since the Boltzmann equation needs every phonon to be real.", "There are imaginary modes at 3 of the 4 wavevectors that were calculated. The lowest calculated mode is 78i cm⁻¹ at Γ. It has 71% of its kinetic energy on O and 27% on Ba, and moves the atoms mostly perpendicular to c. O moves furthest. So the crystal would distort at 0 K, unless zero-point motion prevents it. Heat can make such a structure stable, which harmonic phonons can't show.", "The remaining notes are on the crystal's structure and ground state.", "The magnetic order is undecided, since the lowest states are too close to rank with confidence.", "The gap depends on the order: in r²SCAN+U and on the same k-points, another state, with opposed spins and no net moment, has a gap that is 0.05 eV wider."]}, "run_times": {"this_property": ["Our DFT code, r²SCAN+U single point (14 atoms, 4×4×4 k-mesh, spin-polarised): 20 s on 4 vCPUs (AMD EPYC).", "Our DFT code, r²SCAN+U single point, 48 runs (spin-polarised): from 12 s (14 atoms, 4×4×4 k-mesh) to 31 s (28 atoms, 32 k-points) on 16 vCPUs, summing to 18 min.", "Our DFT code, PBEsol+U single point, 2 runs (14 atoms, spin-polarised): 9 s (48 k-points) and 23 s (240 k-points) on 4 vCPUs (AMD EPYC).", "Our DFT code, PBEsol+U relaxation (14 atoms, 48 k-points, spin-polarised, 6 steps): 18 s on 4 vCPUs (AMD EPYC).", "Our DFT code, PBEsol+U single point with band energies (14 atoms, 240 k-points, bands at 39 k-points, spin-polarised): 12 s on 16 vCPUs (AMD EPYC).", "Our DFT code, PBEsol+U single point with band energies (14 atoms, 240 k-points, bands at 13 k-points, spin-polarised): 20 s on 4 vCPUs (AMD EPYC).", "Our DFT code, PBEsol+U DFPT permittivity and Born charges with their ground state (14 atoms, 48 k-points, further k-points of its own for the field's response, spin-polarised): 18 s on 16 vCPUs (AMD EPYC).", "phonopy, phonon spectrum and thermal properties from given force constants (14 atoms): 4 s on 4 vCPUs (AMD EPYC).", "phonopy, phonon density of states from given force constants (14 atoms): 2 s on 4 vCPUs (AMD EPYC).", "Together these used 5.1 vCPU-hours."]}}